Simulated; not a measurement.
{"material": "Cr(110) on Y₂Si₂O₇(110) (thortveitite structure)", "family": "metal films on oxides and halides", "design": {"metal": "Cr(110)", "substrate": "Y2Si2O7(110)"}, "interface": "Cr(110) on Y₂Si₂O₇(110) (thortveitite structure)", "metal_structure": "bcc", "model": "A clean film on a clean face, at 0 K. It is strained to a common cell with at least six of its atoms to a layer, and never to a smaller one or a multiple of that, even where the two lattices match, so it usually meets the face at many different sites. The work of adhesion is the work to part them, or twice the metal's surface energy if that is less. The contact angle follows from it by the Young–Dupré equation.", "method": "r²SCAN+rVV10 with PAW at 450 eV, in our DFT code. The learned potential PET-MAD searched for the face's reconstruction and the film's placing, and DFT relaxed the lowest that it found, with the ceramic's lower half held and the film's outer layers rigid. There is no dipole correction. Each material's crystal and surface energy, and an insulator's band edges, were calculated once beforehand, and aren't among this design's timed runs.", "check_against_measurements": {"summary": "The work of adhesion was compared with published wetting, mostly read at second hand (Harding 1970, Ogino 1973, Li 1992, Gladkikh 2015, and others). Nearly all is of liquid drops, whose works were divided by 0.78, the median ratio of the liquids' measured tensions to the calculated surface energies. On 46 pairs, changes were 0.73 J/m² off, against 0.84 for predicting none, but changes of substrate alone were no better than predicting none, and Fe, Co and Ni on silica came out about 1 J/m² too low. So the least change is supported only for a change of metal. A single contact angle, fitted to all pairs, does better, at 0.60. Pairs that reacted in the laboratory were left out, though some are allowed here, such as Ti on MgO. The angle was not scored, and the height and the barrier are unchecked. Three pairs that were found later, on Y₂O₃ and BaTiO₃, were missed by 0.4 to 0.6 J/m², and leave those figures nearly as they are. Only 16 of the listed crystals were compared, so the rest are unchecked, as are films of Sb, Bi and compounds.", "properties": {"work of adhesion": {"bar": "missed, with an error in a change of 0.73 J/m² where at most 0.45 was allowed, and 73% of signs right where 80% were needed", "least_change_taken_as_resolved": "0.8 J/m²"}}, "failed": {"a work of adhesion's change between two substrates": "an error in a change of 0.68 J/m², against a bar of 0.45 and 0.60 for predicting no change"}}, "warnings": ["This method makes chromium far too magnetic, with 2.4 to 2.8 μB inside test films and a lattice constant of 2.945 Å in our DFT code, and 2.7 μB and 2.950 Å for the crystal in VASP, against a measured 0.62 μB and 2.884 Å (as quoted by Harris-Lee et al. 2021, arXiv:2103.02532). Held nonmagnetic, in cells of other strains, its surface energy was a quarter higher, and its work to part about 0.1 J/m² higher on three oxides and 1.0 higher on one nitride. So its values needn't be real chromium's.", "The pair was screened for reactions by a potential with no spin, which can miss this metal's."], "work_of_adhesion_J_per_m2": 1.59, "work_to_part_J_per_m2": 1.59, "work_to_part_before_sides_relax_J_per_m2": 2.29, "work_to_part_by_PET_MAD_J_per_m2": 1.45, "given_back_as_sides_relax_J_per_m2": {"film": 0.22, "ceramic": 0.48}, "contact_angle_degrees": 120, "metal_surface_energy_J_per_m2": 3.13, "ceramic_surface_energy_mean_of_both_faces_J_per_m2": 1.31, "first_layer_above_highest_ceramic_atom_angstrom": 1.89, "first_layer_to_nearest_ceramic_atom": {"Cr–O": {"least_angstrom": 2.0, "mean_angstrom": 2.61, "film_atoms": 18, "film_atoms_near_the_least": 10, "near_means_within_angstrom": 0.35}, "Cr–Y": {"least_angstrom": 2.79, "mean_angstrom": 3.23, "film_atoms": 18, "film_atoms_near_the_least": 6, "near_means_within_angstrom": 0.35}, "Cr–Si": {"least_angstrom": 3.08, "mean_angstrom": 3.64, "film_atoms": 18, "film_atoms_near_the_least": 8, "near_means_within_angstrom": 0.35}}, "in_the_top_angstrom_of_a_cell_of_the_bare_face": "2 O, 1 Y and 1 Si", "area_angstrom2": 105.7, "film_principal_strains": [0.0246, -0.0651], "angle_as_laid_between_film_shortest_in_plane_bond_and_face_shortest_repeat_degrees": 28.9, "k_mesh": [3, 2, 1], "electron_barrier_with_HSE06_edges_eV": 1.92, "ceramic_HSE06_gap_on_its_mesh_eV": 6.62, "barrier_range_over_the_middle_atoms_eV": 0.21, "barrier_definition": "The bulk's HSE06 conduction edge, lined up on the electrostatic potential at the slab's middle atoms, less the slab's r²SCAN+rVV10 Fermi level. The range is the span of those atoms' line-ups. That span is between single sites of a thin, relaxed slab, and isn't the mean's error. In 173 test designs the innermost atoms alone moved the mean by at most about 0.25 eV.", "bulk_HSE06_and_r2SCAN_edges_seconds_on_16_CPUs": 20, "crystals": ["Y₂Si₂O₇ is indexed in C2/m, with a = 6.875 Å, b = 8.963 Å, c = 4.717 Å, β = 101.7°, as DFT relaxed it. It started from the Crystallography Open Database's entry 2013549, which PET-MAD relaxed first."], "structure_relaxed_by_PET_MAD": {"cell_angstrom": [[-9.434, 0.0, 0.0], [-3.318, -11.209, 0.0], [0.0, 0.0, 28.649]], "elements": ["O", "O", "O", "O", "O", "O", "O", "O", "Y", "Y", "Y", "Y", "Si", "Si", "Si", "Si", "O", "O", "O", "O", "O", "O", "O", "O", "O", "O", "O", "O", "Si", "Si", "Si", "Si", "Y", "Y", "Y", "Y", "O", "O", "O", "O", "O", "O", "O", "O", "O", "O", "O", "O", "O", "O", "O", "O", "Y", "Y", "Y", "Y", "Si", "Si", "Si", "Si", "O", "O", "O", "O", "O", "O", "O", "O", "O", "O", "O", "O", "Si", "Si", "Si", "Si", "Y", "Y", "Y", "Y", "O", "O", "O", "O", "O", "O", "O", "O", "Cr", "Cr", "Cr", "Cr", "Cr", "Cr", "Cr", "Cr", "Cr", "Cr", "Cr", "Cr", "Cr", "Cr", "Cr", "Cr", "Cr", "Cr", "Cr", "Cr", "Cr", "Cr", "Cr", "Cr", "Cr", "Cr", "Cr", "Cr", "Cr", "Cr", "Cr", "Cr", "Cr", "Cr", "Cr", "Cr", "Cr", "Cr", "Cr", "Cr", "Cr", "Cr", "Cr", "Cr", "Cr", "Cr", "Cr", "Cr", "Cr", "Cr", "Cr", "Cr", "Cr", "Cr", "Cr", "Cr", "Cr", "Cr", "Cr", "Cr", "Cr", "Cr", "Cr", "Cr", "Cr", "Cr", "Cr", "Cr", "Cr", "Cr", "Cr", "Cr"], "positions_angstrom": [[-6.94, -2.577, 5.726], [-2.223, -2.577, 5.726], [-6.241, -8.182, 5.726], [-10.958, -8.182, 5.726], [-3.75, -4.874, 5.5], [-8.467, -4.874, 5.5], [-12.484, -10.479, 5.5], [-7.768, -10.479, 5.5], [-5.968, -0.68, 6.073], [-1.251, -0.68, 6.073], [-5.269, -6.285, 6.073], [-9.986, -6.285, 6.073], [-7.618, -3.858, 6.428], [-2.901, -3.858, 6.428], [-6.918, -9.462, 6.428], [-11.635, -9.462, 6.428], [-6.497, -4.857, 7.148], [-1.78, -4.857, 7.148], [-5.798, -10.462, 7.148], [-10.514, -10.462, 7.148], [-8.536, -3.304, 7.691], [-3.819, -3.304, 7.691], [-7.837, -8.909, 7.691], [-3.12, -8.909, 7.691], [-5.314, -1.093, 8.093], [-0.597, -1.093, 8.093], [-4.614, -6.698, 8.093], [-9.331, -6.698, 8.093], [-4.444, -2.289, 8.805], [-9.161, -2.289, 8.805], [-3.745, -7.894, 8.805], [-8.462, -7.894, 8.805], [-6.103, -5.302, 9.303], [-10.82, -5.302, 9.303], [-5.404, -10.906, 9.303], [-10.121, -10.906, 9.303], [-7.989, -1.587, 9.692], [-3.272, -1.587, 9.692], [-7.29, -7.192, 9.692], [-2.573, -7.192, 9.692], [-5.394, -3.239, 9.723], [-10.11, -3.239, 9.723], [-4.694, -8.843, 9.723], [-9.411, -8.843, 9.723], [-7.496, -4.58, 10.975], [-2.78, -4.58, 10.975], [-6.837, -10.155, 11.023], [-11.554, -10.155, 11.023], [-5.66, -0.56, 11.055], [-0.944, -0.56, 11.055], [-4.927, -6.218, 11.004], [-9.644, -6.218, 11.004], [-6.799, -2.488, 11.369], [-2.082, -2.488, 11.369], [-6.094, -8.089, 11.376], [-10.811, -8.089, 11.376], [-8.434, -5.571, 11.862], [-3.717, -5.571, 11.862], [-7.75, -11.165, 11.916], [-12.467, -11.165, 11.916], [-8.235, -1.135, 12.566], [-3.518, -1.135, 12.566], [-7.545, -6.735, 12.592], [-2.828, -6.735, 12.592], [-4.425, -4.635, 12.994], [-9.142, -4.635, 12.994], [-3.67, -10.335, 13.198], [-8.387, -10.335, 13.198], [-6.088, -2.654, 13.518], [-1.372, -2.654, 13.517], [-5.395, -8.352, 13.56], [-10.112, -8.352, 13.56], [-5.16, -3.815, 14.195], [-9.878, -3.815, 14.195], [-4.463, -9.451, 14.319], [-9.18, -9.451, 14.319], [-7.484, -1.33, 14.669], [-2.767, -1.33, 14.669], [-6.771, -6.925, 14.703], [-2.054, -6.925, 14.703], [-8.688, -3.158, 15.065], [-3.971, -3.157, 15.065], [-8.067, -8.754, 15.3], [-3.35, -8.754, 15.3], [-6.086, -4.847, 15.029], [-10.803, -4.847, 15.029], [-5.385, -10.436, 15.254], [-10.102, -10.436, 15.254], [-15.706, -4.712, 17.043], [-8.757, -5.894, 17.255], [-11.162, -7.072, 17.413], [-9.285, -11.008, 17.093], [-13.657, -8.093, 17.065], [-11.797, -12.068, 17.373], [-16.192, -9.58, 16.936], [-10.869, -2.059, 17.326], [-13.372, -3.14, 17.014], [-6.152, -2.059, 17.326], [-8.655, -3.14, 17.014], [-10.989, -4.712, 17.043], [-8.94, -8.093, 17.065], [-13.474, -5.894, 17.255], [-11.474, -9.58, 16.936], [-15.879, -7.072, 17.413], [-14.002, -11.008, 17.093], [-16.514, -12.068, 17.373], [-7.372, -2.735, 19.126], [-9.82, -3.97, 19.079], [-12.28, -5.179, 19.107], [-10.227, -8.989, 19.051], [-14.732, -6.435, 19.159], [-12.724, -10.144, 19.04], [-7.791, -7.721, 19.12], [-15.165, -11.401, 19.12], [-17.652, -12.692, 19.168], [-14.536, -3.97, 19.079], [-7.563, -5.179, 19.107], [-10.015, -6.435, 19.159], [-17.441, -10.144, 19.04], [-12.508, -7.721, 19.12], [-10.448, -11.401, 19.12], [-14.944, -8.989, 19.051], [-12.935, -12.692, 19.168], [-12.089, -2.735, 19.126], [-15.772, -4.586, 21.067], [-8.803, -5.831, 21.067], [-11.268, -7.077, 21.067], [-9.23, -10.813, 21.067], [-13.734, -8.322, 21.067], [-11.695, -12.059, 21.067], [-16.199, -9.568, 21.067], [-10.842, -2.095, 21.067], [-13.307, -3.34, 21.067], [-6.125, -2.095, 21.067], [-8.59, -3.34, 21.067], [-11.055, -4.586, 21.067], [-9.017, -8.322, 21.067], [-13.52, -5.831, 21.067], [-11.482, -9.568, 21.067], [-15.985, -7.077, 21.067], [-13.947, -10.813, 21.067], [-16.412, -12.059, 21.067], [-7.358, -2.718, 23.149], [-9.823, -3.963, 23.149], [-12.288, -5.208, 23.149], [-10.249, -8.945, 23.149], [-14.753, -6.454, 23.149], [-12.714, -10.19, 23.149], [-7.784, -7.7, 23.149], [-15.18, -11.436, 23.149], [-17.645, -12.681, 23.149], [-14.54, -3.963, 23.149], [-7.571, -5.208, 23.149], [-10.036, -6.454, 23.149], [-17.431, -10.19, 23.149], [-12.501, -7.7, 23.149], [-10.462, -11.436, 23.149], [-14.966, -8.945, 23.149], [-12.928, -12.681, 23.149], [-12.074, -2.718, 23.149]]}, "structure_relaxed_by_DFT": {"cell_angstrom": [[-9.434, 0.0, 0.0], [-3.318, -11.209, 0.0], [0.0, 0.0, 28.649]], "elements": ["O", "O", "O", "O", "O", "O", "O", "O", "Y", "Y", "Y", "Y", "Si", "Si", "Si", "Si", "O", "O", "O", "O", "O", "O", "O", "O", "O", "O", "O", "O", "Si", "Si", "Si", "Si", "Y", "Y", "Y", "Y", "O", "O", "O", "O", "O", "O", "O", "O", "O", "O", "O", "O", "O", "O", "O", "O", "Y", "Y", "Y", "Y", "Si", "Si", "Si", "Si", "O", "O", "O", "O", "O", "O", "O", "O", "O", "O", "O", "O", "Si", "Si", "Si", "Si", "Y", "Y", "Y", "Y", "O", "O", "O", "O", "O", "O", "O", "O", "Cr", "Cr", "Cr", "Cr", "Cr", "Cr", "Cr", "Cr", "Cr", "Cr", "Cr", "Cr", "Cr", "Cr", "Cr", "Cr", "Cr", "Cr", "Cr", "Cr", "Cr", "Cr", "Cr", "Cr", "Cr", "Cr", "Cr", "Cr", "Cr", "Cr", "Cr", "Cr", "Cr", "Cr", "Cr", "Cr", "Cr", "Cr", "Cr", "Cr", "Cr", "Cr", "Cr", "Cr", "Cr", "Cr", "Cr", "Cr", "Cr", "Cr", "Cr", "Cr", "Cr", "Cr", "Cr", "Cr", "Cr", "Cr", "Cr", "Cr", "Cr", "Cr", "Cr", "Cr", "Cr", "Cr", "Cr", "Cr", "Cr", "Cr", "Cr", "Cr"], "positions_angstrom": [[-6.94, -2.577, 5.726], [-2.223, -2.577, 5.726], [-6.241, -8.182, 5.726], [-10.958, -8.182, 5.726], [-3.75, -4.874, 5.5], [-8.467, -4.874, 5.5], [-12.484, -10.479, 5.5], [-7.768, -10.479, 5.5], [-5.968, -0.68, 6.073], [-1.251, -0.68, 6.073], [-5.269, -6.285, 6.073], [-9.986, -6.285, 6.073], [-7.618, -3.858, 6.428], [-2.901, -3.858, 6.428], [-6.918, -9.462, 6.428], [-11.635, -9.462, 6.428], [-6.497, -4.857, 7.148], [-1.78, -4.857, 7.148], [-5.798, -10.462, 7.148], [-10.514, -10.462, 7.148], [-8.536, -3.304, 7.691], [-3.819, -3.304, 7.691], [-7.837, -8.909, 7.691], [-3.12, -8.909, 7.691], [-5.314, -1.093, 8.093], [-0.597, -1.093, 8.093], [-4.614, -6.698, 8.093], [-9.331, -6.698, 8.093], [-4.444, -2.289, 8.805], [-9.161, -2.289, 8.805], [-3.745, -7.894, 8.805], [-8.462, -7.894, 8.805], [-6.103, -5.302, 9.303], [-10.82, -5.302, 9.303], [-5.404, -10.906, 9.303], [-10.121, -10.906, 9.303], [-7.989, -1.587, 9.692], [-3.272, -1.587, 9.692], [-7.29, -7.192, 9.692], [-2.573, -7.192, 9.692], [-5.394, -3.239, 9.723], [-10.11, -3.239, 9.723], [-4.694, -8.843, 9.723], [-9.411, -8.843, 9.723], [-7.505, -4.585, 10.914], [-2.788, -4.585, 10.914], [-6.845, -10.161, 10.976], [-11.562, -10.161, 10.976], [-5.659, -0.574, 11.023], [-0.942, -0.574, 11.023], [-4.93, -6.231, 10.966], [-9.647, -6.231, 10.966], [-6.809, -2.496, 11.368], [-2.092, -2.496, 11.368], [-6.102, -8.094, 11.377], [-10.819, -8.094, 11.377], [-8.442, -5.567, 11.814], [-3.725, -5.567, 11.814], [-7.759, -11.16, 11.888], [-12.476, -11.16, 11.888], [-8.232, -1.112, 12.55], [-3.515, -1.112, 12.55], [-7.554, -6.722, 12.554], [-2.837, -6.722, 12.554], [-4.423, -4.594, 12.912], [-9.14, -4.594, 12.912], [-3.69, -10.296, 13.134], [-8.406, -10.296, 13.134], [-6.074, -2.628, 13.475], [-1.357, -2.628, 13.475], [-5.416, -8.329, 13.535], [-10.133, -8.329, 13.535], [-5.151, -3.802, 14.131], [-9.868, -3.802, 14.132], [-4.479, -9.438, 14.275], [-9.196, -9.438, 14.275], [-7.472, -1.343, 14.652], [-2.755, -1.342, 14.652], [-6.809, -6.899, 14.668], [-2.092, -6.899, 14.668], [-8.678, -3.16, 15.01], [-3.961, -3.16, 15.01], [-8.094, -8.74, 15.264], [-3.377, -8.74, 15.264], [-6.081, -4.848, 14.938], [-10.798, -4.848, 14.937], [-5.398, -10.421, 15.208], [-10.115, -10.421, 15.208], [-15.762, -4.567, 16.974], [-8.778, -5.79, 17.268], [-11.249, -7.032, 17.438], [-9.219, -10.941, 17.071], [-13.746, -8.163, 17.071], [-11.721, -12.073, 17.395], [-16.206, -9.567, 16.856], [-10.873, -2.1, 17.34], [-13.358, -3.263, 17.004], [-6.156, -2.1, 17.34], [-8.642, -3.263, 17.004], [-11.046, -4.567, 16.974], [-9.028, -8.163, 17.071], [-13.494, -5.79, 17.269], [-11.489, -9.567, 16.856], [-15.966, -7.032, 17.438], [-13.936, -10.941, 17.071], [-16.438, -12.073, 17.395], [-7.361, -2.734, 19.328], [-9.829, -3.954, 19.295], [-12.3, -5.162, 19.316], [-10.238, -8.958, 19.253], [-14.745, -6.435, 19.345], [-12.724, -10.156, 19.25], [-7.79, -7.714, 19.318], [-15.18, -11.395, 19.315], [-17.65, -12.674, 19.352], [-14.546, -3.954, 19.295], [-7.583, -5.161, 19.316], [-10.028, -6.435, 19.345], [-17.441, -10.156, 19.25], [-12.507, -7.714, 19.318], [-10.463, -11.395, 19.315], [-14.954, -8.958, 19.253], [-12.933, -12.674, 19.352], [-12.078, -2.734, 19.328], [-15.774, -4.574, 21.411], [-8.805, -5.82, 21.411], [-11.27, -7.065, 21.411], [-9.232, -10.802, 21.411], [-13.735, -8.31, 21.411], [-11.697, -12.047, 21.411], [-16.201, -9.556, 21.411], [-10.844, -2.083, 21.411], [-13.309, -3.329, 21.411], [-6.127, -2.083, 21.411], [-8.592, -3.329, 21.411], [-11.057, -4.574, 21.411], [-9.018, -8.31, 21.411], [-13.522, -5.82, 21.411], [-11.484, -9.556, 21.411], [-15.987, -7.065, 21.411], [-13.949, -10.801, 21.411], [-16.414, -12.047, 21.411], [-7.359, -2.706, 23.494], [-9.824, -3.951, 23.494], [-12.29, -5.197, 23.494], [-10.251, -8.933, 23.494], [-14.755, -6.442, 23.494], [-12.716, -10.179, 23.494], [-7.786, -7.688, 23.494], [-15.181, -11.424, 23.494], [-17.646, -12.67, 23.494], [-14.541, -3.951, 23.494], [-7.573, -5.197, 23.494], [-10.038, -6.442, 23.494], [-17.433, -10.179, 23.494], [-12.503, -7.688, 23.494], [-10.464, -11.424, 23.494], [-14.968, -8.933, 23.494], [-12.929, -12.67, 23.494], [-12.076, -2.706, 23.494]]}, "run_times": ["search of a film's placings with PET-MAD (160 atoms): 136 s on 16 vCPUs (AMD EPYC).", "r²SCAN+rVV10 relaxation of a slab in our DFT code (160 atoms): 1,020 s on 60 vCPUs (AMD EPYC).", "r²SCAN+rVV10 relaxation of a slab in our DFT code, 5 runs (72 to 88 atoms): 45 to 427 s each on 16 vCPUs (AMD EPYC).", "r²SCAN+rVV10 levels of a slab in our DFT code (160 atoms): 128 s on 60 vCPUs (AMD EPYC)."]}